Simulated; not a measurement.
{"material": "amorphous SiO₂/largely crystalline HfO₂ with an oxide layer of 75% Eu and 25% U", "family": "dipole layers between amorphous silica and largely crystalline hafnia", "design": {"dopant": "Eu", "codopant": "U", "share": 25}, "added_cations_1e14_per_cm2": {"Eu": 5.44, "U": 1.81}, "method": "Learned potentials made this structure. NEP89 quenched the two films, and PET-MAD relaxed them, and then, with every mass set to 25 u, melted the middle of the stack at 5000 K, held it at 3200 K for 4.5 ps, cooled it to 1400 K in 9 ps and then to 100 K, and relaxed it. r²SCAN in VASP at 420 eV (PAW, Γ point, dipole correction) then relaxed it for up to 12 steps, towards 0.12 eV/Å. Atoms tagged 0 stayed where the potentials put them, and those tagged 2 moved as one body. A threshold shift is the vacuum step of a blank, which is the same stack with a layer of HfO₂, less this stack's. The learned potential is poor for open 4f shells, so it melted Y in place of Eu, and only the DFT relaxation tells the two apart. There Eu is trivalent, with its 4f electrons held in the core, so their levels are left out of the gap. Our DFT code has no PAW file of Eu, Gd or Yb with 4f in the core, so VASP calculated these cells. The undoped ones are our DFT code's.", "check_against_measurements": "This method missed its check: for six elements, differences between mean shifts were 0.32 V off, where 0.25 was allowed and predicting no change gives 0.44. That supports a large change's direction, and not its size. The other quantities are unchecked. No measured shift was compared for Eu. No measured shift was compared for U.", "limits": "There is no silicon channel, gate metal or fixed charge, and the layer was put at the interface by hand. The potentials have no explicit long-range electrostatics. PET-MAD's energies favour large dipoles more than r²SCAN's do, so it probably exaggerates differences between layers. The slab's free faces can set its gap. The melt's height is fixed by an assumed volume for each oxide, which the added thickness mostly repeats.", "note": "This is one small glass. Its step scatters from glass to glass by 0.6 to 1.2 V, depending on the layer, so only the mean of many is a prediction. A state's shares are of its weight inside VASP's PAW spheres, and another division would give other shares.", "zero_of_the_shifts": "The blank only adds HfO₂ to HfO₂, which should shift nothing, yet its vacuum step lies 0.26 ± 0.05 V from that of the stack with no layer, for an unknown cause. So the zero of these shifts is unsure by about that much, and those from the blank were mostly more negative than the measured ones.", "threshold_shift_of_all_cells_V": {"mean": -0.337, "standard_error": 0.071, "cells": 123, "mean_from_the_stack_with_no_layer": -0.099}, "r2SCAN": {"vacuum_step_hafnia_less_silica_eV": -2.114, "slab_gap_eV": 1.903, "highest_filled_state_shares": {"Si": 0.01, "O": 0.93, "Hf": 0.0, "Eu": 0.05, "U": 0.01}, "lowest_empty_state_shares": {"Si": 0.0, "O": 0.04, "Hf": 0.0, "Eu": 0.01, "U": 0.96}, "threshold_shift_V": 0.873, "largest_force_left_eV_per_angstrom": 0.225, "dopants": {"Eu": {"effective_coordination_number": 5.16, "oxygen_bond_angstrom": 2.306, "share_of_its_oxygens_on_Si": 0.38, "share_of_its_oxygens_on_Hf": 0.48}, "U": {"effective_coordination_number": 4.9, "oxygen_bond_angstrom": 2.062, "share_of_its_oxygens_on_Si": 0.27, "share_of_its_oxygens_on_Hf": 0.27}}, "Si_O_Si_bridges": 41, "oxygens_on_one_Si": 14, "O_O_bonds": 0}, "structure_from_the_learned_potentials": {"cell_angstrom": [10.5, 10.5, 30.0], "elements": "Si Si O O O O Si Si O Si Si Si O O Si O O O O O Si Si Si O Si Si O O Si Si O Si O O O O O Si Si O O O O O O O O O O O Si O Si O O O Si O O O Si O O O O O O O O Si Si O O O O O Hf Hf Hf O O O Hf O O O O O Hf O Hf O Hf O O O O Hf O O Hf O Hf Hf Hf O O Hf Hf O Hf O O O O O Hf O O O O O Hf Hf Hf O Hf O Hf O O O O O O Hf O O O O O Hf O Hf O O Eu U O O Eu Eu O O O O O O Eu Eu O O U O O O Eu", "tags": "11101110100010000010101010011111000100001110011001001010010111100110010111211111121212222121212112221222111211222212111221212112221111222222112111111111111111111111111", "positions_angstrom": [[6.554, 9.825, 13.453], [8.04, 1.13, 9.349], [1.792, 6.075, 9.998], [2.651, 1.291, 7.367], [6.304, 9.411, 20.887], [5.24, 1.021, 15.783], [2.275, 1.429, 11.235], [8.625, 1.405, 6.258], [0.051, 9.341, 16.6], [2.862, 2.906, 7.298], [1.826, 6.92, 8.65], [10.411, 3.842, 6.208], [2.638, 0.721, 12.682], [6.499, 3.457, 7.531], [7.624, 4.631, 7.575], [4.256, 3.054, 6.376], [7.015, 5.874, 6.751], [8.949, 10.359, 5.835], [4.969, 10.032, 13.507], [7.37, 8.236, 5.709], [8.984, 0.378, 12.158], [3.783, 0.12, 7.405], [3.893, 3.563, 10.212], [3.461, 9.398, 6.374], [8.183, 8.107, 11.797], [7.291, 8.768, 8.916], [8.755, 1.414, 7.901], [5.643, 7.435, 18.531], [2.122, 5.685, 11.524], [7.003, 3.944, 10.211], [3.254, 8.757, 11.119], [9.978, 6.128, 13.237], [2.096, 7.242, 5.504], [6.136, 8.044, 8.025], [7.091, 1.838, 5.772], [4.499, 5.819, 16.899], [9.135, 4.276, 7.121], [0.604, 6.722, 5.992], [6.324, 7.329, 6.562], [3.176, 3.6, 8.756], [9.94, 1.063, 13.266], [7.417, 0.498, 12.72], [7.17, 2.388, 9.78], [7.843, 4.937, 9.139], [9.776, 2.42, 5.626], [7.59, 8.021, 10.303], [1.53, 8.463, 9.108], [1.421, 3.504, 6.791], [3.222, 7.095, 7.827], [10.268, 2.879, 15.262], [3.409, 7.758, 6.349], [8.639, 8.682, 7.956], [4.565, 7.4, 17.285], [4.869, 7.239, 5.84], [1.155, 2.543, 11.351], [10.0, 7.893, 5.727], [8.78, 8.806, 6.308], [7.186, 9.791, 15.0], [7.026, 10.352, 9.163], [7.502, 4.111, 11.713], [6.77, 8.892, 16.3], [8.932, 6.762, 12.176], [1.721, 0.255, 10.276], [5.224, 0.85, 7.18], [3.758, 9.966, 8.866], [8.751, 7.954, 19.226], [3.145, 4.462, 11.337], [0.204, 5.249, 5.371], [0.657, 6.54, 7.609], [2.578, 9.45, 9.853], [5.748, 2.313, 6.659], [9.051, 0.916, 10.622], [2.592, 0.357, 15.13], [6.426, 2.569, 20.961], [7.956, 2.462, 24.624], [2.4, 3.596, 13.925], [5.261, 3.902, 17.36], [7.4, 4.175, 20.38], [5.41, 7.722, 20.518], [6.296, 2.129, 18.191], [0.821, 9.406, 20.921], [2.706, 5.966, 24.617], [8.237, 6.335, 18.115], [10.397, 2.464, 24.566], [7.989, 7.883, 16.72], [7.958, 5.96, 24.619], [2.699, 9.465, 24.621], [10.351, 7.717, 22.61], [9.102, 7.713, 24.196], [0.885, 7.884, 18.777], [6.515, 9.461, 23.096], [8.72, 0.113, 19.614], [9.103, 0.71, 24.198], [1.613, 2.198, 16.955], [7.628, 4.208, 22.807], [8.972, 0.93, 16.819], [6.907, 9.971, 17.532], [3.849, 0.713, 24.196], [5.102, 0.712, 22.612], [7.631, 0.709, 22.81], [0.481, 3.956, 16.709], [5.102, 7.711, 22.609], [3.85, 7.714, 24.193], [3.852, 4.214, 24.198], [10.216, 0.915, 20.512], [3.922, 3.316, 18.678], [1.242, 2.438, 20.853], [1.266, 5.966, 23.09], [9.006, 9.664, 17.881], [3.55, 0.535, 19.233], [6.516, 5.96, 23.095], [7.63, 7.713, 22.808], [5.102, 4.212, 22.613], [10.353, 0.713, 22.611], [0.153, 7.105, 14.305], [10.398, 5.965, 24.563], [2.302, 2.185, 18.814], [9.117, 2.866, 20.39], [1.014, 6.006, 20.969], [2.38, 7.717, 22.802], [2.381, 0.716, 22.805], [5.204, 5.499, 13.981], [6.515, 2.459, 23.096], [7.036, 1.493, 16.51], [1.263, 9.466, 23.091], [0.92, 0.507, 18.959], [2.348, 9.296, 19.193], [10.394, 9.466, 24.566], [1.266, 2.465, 23.093], [2.704, 2.465, 24.622], [9.088, 5.52, 19.966], [9.765, 5.625, 17.161], [6.459, 5.936, 20.965], [2.974, 7.309, 15.042], [5.14, 9.461, 24.564], [9.103, 4.21, 24.194], [5.146, 2.461, 24.57], [5.148, 5.965, 24.569], [7.951, 9.462, 24.629], [2.38, 4.215, 22.807], [0.974, 3.896, 18.715], [0.152, 4.223, 20.467], [10.352, 4.211, 22.608], [10.37, 7.587, 20.434], [6.905, 8.386, 12.783], [9.192, 4.837, 13.833], [5.672, 0.828, 19.928], [3.893, 1.582, 14.347], [9.273, 9.281, 12.054], [1.748, 5.251, 16.035], [1.067, 7.4, 16.313], [0.339, 0.796, 15.558], [5.229, 2.57, 13.462], [0.649, 5.352, 12.255], [3.726, 2.033, 10.722], [6.883, 3.382, 15.899], [2.816, 6.611, 12.64], [5.384, 4.165, 10.125], [6.96, 4.196, 13.735], [3.137, 8.811, 13.163], [4.13, 3.538, 15.761], [5.365, 8.183, 16.076], [3.383, 5.3, 14.636], [6.934, 4.798, 18.486], [3.184, 8.21, 17.602], [3.568, 8.331, 20.344], [0.236, 3.23, 13.092]]}, "structure_after_r2SCAN": {"cell_angstrom": [10.5, 10.5, 30.0], "elements": "Si Si O O O O Si Si O Si Si Si O O Si O O O O O Si Si Si O Si Si O O Si Si O Si O O O O O Si Si O O O O O O O O O O O Si O Si O O O Si O O O Si O O O O O O O O Si Si O O O O O Hf Hf Hf O O O Hf O O O O O Hf O Hf O Hf O O O O Hf O O Hf O Hf Hf Hf O O Hf Hf O Hf O O O O O Hf O O O O O Hf Hf Hf O Hf O Hf O O O O O O Hf O O O O O Hf O Hf O O Eu U O O Eu Eu O O O O O O Eu Eu O O U O O O Eu", "tags": "11101110100010000010101010011111000100001110011001001010010111100110010111211111121212222121212112221222111211222212111221212112221111222222112111111111111111111111111", "positions_angstrom": [[6.56, 9.825, 13.449], [8.034, 1.129, 9.333], [1.819, 6.096, 10.013], [2.651, 1.291, 7.367], [6.329, 9.328, 20.908], [5.195, 1.006, 15.808], [2.288, 1.464, 11.19], [8.625, 1.405, 6.258], [-0.021, 9.304, 16.694], [2.862, 2.906, 7.298], [1.826, 6.92, 8.65], [10.411, 3.842, 6.208], [2.618, 0.801, 12.674], [6.499, 3.457, 7.531], [7.624, 4.631, 7.575], [4.256, 3.054, 6.376], [7.015, 5.874, 6.751], [8.949, 10.359, 5.835], [4.973, 10.061, 13.482], [7.37, 8.236, 5.709], [8.991, 0.343, 12.111], [3.783, 0.12, 7.405], [3.925, 3.566, 10.197], [3.461, 9.398, 6.374], [8.159, 8.08, 11.779], [7.291, 8.768, 8.916], [8.755, 1.414, 7.901], [5.63, 7.422, 18.54], [2.141, 5.669, 11.526], [7.038, 3.932, 10.215], [3.191, 8.738, 11.133], [10.01, 6.188, 13.234], [2.096, 7.242, 5.504], [6.136, 8.044, 8.025], [7.091, 1.838, 5.772], [4.465, 5.791, 16.94], [9.135, 4.276, 7.121], [0.604, 6.722, 5.992], [6.324, 7.329, 6.562], [3.176, 3.6, 8.756], [9.97, 0.989, 13.223], [7.439, 0.476, 12.71], [7.157, 2.381, 9.766], [7.843, 4.937, 9.139], [9.776, 2.42, 5.626], [7.543, 8.001, 10.303], [1.523, 8.468, 9.095], [1.421, 3.504, 6.791], [3.222, 7.095, 7.827], [10.113, 2.818, 15.259], [3.409, 7.758, 6.349], [8.639, 8.682, 7.956], [4.54, 7.38, 17.295], [4.869, 7.239, 5.84], [1.184, 2.599, 11.274], [10.0, 7.893, 5.727], [8.78, 8.806, 6.308], [7.148, 9.797, 15.016], [7.026, 10.352, 9.163], [7.605, 4.047, 11.711], [6.734, 8.874, 16.306], [8.923, 6.746, 12.17], [1.729, 0.27, 10.266], [5.224, 0.85, 7.18], [3.758, 9.966, 8.866], [8.772, 7.937, 19.206], [3.173, 4.459, 11.326], [0.204, 5.249, 5.371], [0.657, 6.54, 7.609], [2.57, 9.453, 9.845], [5.748, 2.313, 6.659], [9.058, 0.93, 10.603], [2.597, 0.204, 15.078], [6.404, 2.552, 20.963], [7.931, 2.421, 24.607], [2.368, 3.55, 13.903], [5.224, 3.882, 17.377], [7.374, 4.146, 20.372], [5.388, 7.686, 20.526], [6.224, 2.123, 18.207], [0.806, 9.374, 20.908], [2.681, 5.925, 24.601], [8.193, 6.328, 18.123], [10.372, 2.424, 24.55], [7.93, 7.839, 16.717], [7.933, 5.919, 24.602], [2.674, 9.424, 24.605], [10.326, 7.676, 22.593], [9.077, 7.672, 24.18], [0.915, 7.796, 18.827], [6.49, 9.42, 23.08], [8.645, 0.113, 19.672], [9.078, 0.67, 24.182], [1.584, 2.185, 16.87], [7.604, 4.167, 22.79], [8.913, 0.931, 16.864], [6.863, 9.95, 17.548], [3.824, 0.672, 24.18], [5.077, 0.671, 22.595], [7.606, 0.668, 22.794], [0.367, 3.904, 16.663], [5.077, 7.67, 22.593], [3.825, 7.673, 24.177], [3.827, 4.173, 24.182], [10.174, 0.902, 20.512], [3.821, 3.3, 18.627], [1.198, 2.413, 20.845], [1.241, 5.925, 23.074], [8.948, 9.695, 17.934], [3.438, 0.533, 19.192], [6.491, 5.919, 23.079], [7.605, 7.672, 22.792], [5.077, 4.171, 22.597], [10.328, 0.672, 22.594], [0.206, 7.229, 14.235], [10.374, 5.924, 24.547], [2.219, 2.161, 18.744], [9.081, 2.841, 20.404], [0.989, 5.948, 20.973], [2.355, 7.676, 22.786], [2.356, 0.675, 22.789], [5.21, 5.504, 14.06], [6.49, 2.418, 23.08], [6.991, 1.478, 16.55], [1.238, 9.425, 23.075], [0.811, 0.492, 18.925], [2.304, 9.278, 19.209], [10.369, 9.425, 24.55], [1.241, 2.424, 23.077], [2.68, 2.424, 24.606], [9.06, 5.498, 19.965], [9.71, 5.603, 17.161], [6.441, 5.905, 20.965], [2.97, 7.219, 15.115], [5.116, 9.42, 24.548], [9.078, 4.169, 24.178], [5.122, 2.42, 24.554], [5.123, 5.924, 24.553], [7.926, 9.421, 24.613], [2.356, 4.174, 22.79], [0.84, 3.81, 18.669], [0.113, 4.188, 20.453], [10.327, 4.17, 22.592], [10.354, 7.533, 20.432], [6.916, 8.376, 12.809], [9.237, 4.94, 13.924], [5.596, 0.759, 19.957], [3.866, 1.535, 14.351], [9.261, 9.251, 11.979], [1.656, 5.153, 15.957], [1.008, 7.341, 16.376], [0.313, 0.714, 15.518], [5.203, 2.536, 13.467], [0.654, 5.39, 12.251], [3.756, 2.032, 10.697], [6.847, 3.353, 15.944], [2.845, 6.537, 12.7], [5.418, 4.177, 10.161], [6.99, 4.221, 13.761], [3.098, 8.794, 13.216], [4.121, 3.532, 15.75], [5.323, 8.171, 16.078], [3.352, 5.242, 14.64], [6.9, 4.777, 18.494], [3.165, 8.191, 17.631], [3.59, 8.412, 20.347], [0.147, 3.218, 13.029]]}, "run_times": ["melt and quench of 2 cells with the learned potential PET-MAD, 64 runs (167 atoms): 3,577 to 6,317 s each on 4 vCPUs (AMD EPYC, Intel Xeon).", "r²SCAN relaxation in VASP, 128 runs (167 atoms): 1,064 to 16,756 s each on 16 vCPUs (AMD EPYC, Intel Xeon).", "HSE06 single point in VASP, 4 runs (167 atoms): 1,799 to 2,546 s each on 16 vCPUs (AMD EPYC)."]}